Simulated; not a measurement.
{"film": "amorphous InGaZnO₄ of low density (4.75 g/cm³)", "defect": "one H in an oxygen vacancy", "series": "Single H atoms in oxygen vacancies in amorphous InGaZnO₄ of low density (4.75 g/cm³), from site to site", "method": "Plane-wave PAW DFT in our DFT code, at the one k-point (¼, ¼, ¼) and at the film's own fixed lattice. r²SCAN found the structures, with the middle of a smooth cutoff at 330 eV in the searches and then at 540 eV. HSE06, DD-PBE0 and HISS are single points at those structures, at 510 eV. DD-PBE0 has 1/ε∞ = 0.337 of exact exchange, by the film's calculated ε∞, and HISS is a double range-separated hybrid. An even number of electrons was relaxed without spin, and then tested for a lower magnetic state in r²SCAN, but in the hybrids only at saddles with a narrow gap. \"HSE06, relaxed\" is no single point, but has each structure converged again in HSE06. At each charge DFT relaxed starting structures about the site, and for a full shell that stayed there a learned potential proposed more. The lowest form at the site was taken, which needn't be the lowest in the cell. Where hops were searched, it then settled, step by step, into any lower minimum that it reaches with its electrons kept, either over less than 0.2 eV or, if that minimum is no hop away, by a way no higher than its lowest hop. Values are for the settled form unless they say otherwise. Only forms with the H on metal were searched, and a hydroxyl beside trapped electrons may lie lower. Further electrons count as the defect's if a metal within 4.2 Å of the H has a good share of them, so their trap may be a new bond beside it. Some starts at −1 moved metals or an O by 1 to 3 Å to make room for one, and how fast such a form arises is unknown. The learned potential followed up only the first round of those starts, and only where that gave a new or lower form. A formation energy has the Fermi level at the conduction edge, counts O from ½O₂ and H from ½H₂ at rest, and has Kumagai and Oba's correction for a charge's images. A level (q/q′) is the Fermi level at which those charges tie. Levels are counted from the same method's conduction edge in the perfect cell, with its atoms at rest, so a negative one is in the gap and a positive one in the band. That edge is at Γ, from a 2×2×2 mesh. Electrons that spread over more than a quarter of the atoms are the band's, and give no value. Atoms' shares and charges, lengths and harmonic wavenumbers are r²SCAN's. A free energy adds the ideal gas and three modes for each atom that comes or goes, and no other change in the film's vibrations or edges. To see whether the glass itself had relaxed, each full shell's form was undone, with any missing O put back in the best of up to 25 holes. A form one hop away wasn't, and may include such a gain. It's the end of one of the lowest few hops, and others may end lower. In, Ga and Zn count as bonded to O within 2.65, 2.35 and 2.5 Å, and to H within 2.45, 2.2 and 2.25. A bond to O is broken or made if it passes that by 0.15 Å on both sides. Coordinates are in Å from the O, the vacant site, the H or the middle of two H.", "film's_making": "The film is modelled by 8 cubic, periodic and stoichiometric cells of 168 atoms, with no surface and no hydrogen of their own. A learned potential cooled each from a melt, at 10 K/ps from 1,900 to 700 K, in a swollen box that it then released, which left it less dense, with wider voids. r²SCAN relaxed the cells to zero pressure, though a cube keeps a shear stress of about 1 GPa, and aged them: it put a vacancy (neutral, and +2) or a proton at each O, or a hydride beside each metal atom, relaxed, undid that and relaxed again, and kept any form that was over 0.04 eV lower with no O–O or metal–metal bond. A wider search can still find lower ones. A sputtered or ALD film isn't made so, and its structure may differ.", "known_errors": "At 34 sites r²SCAN's search was repeated with twice the effort and another seed. Of their 60 forms, 49 kept their energy within 0.05 eV. Seven came out lower, by up to 0.4 eV (about 30% of r²SCAN's gap), and four higher, by up to 0.75. Forms in five compositions were relaxed again in cells eight times as large, in r²SCAN at the lower cutoff and with no new search. Some bare vacancies then gave their electrons to the band, and fell by 0.4 to 1.5 eV (30% of r²SCAN's gap or more), so the small cell can hold forms that a film wouldn't. They were all three neutral ones whose filled level lay within 0.3 eV of the conduction edge, three of 13 from there to 0.7, and seven of nine at +1 within 0.6, but none of 13 deeper forms. With electrons kept at the defect, 39 levels moved by 0.05 eV (root mean square; 4% of that gap), and 81 formation energies by 0.06, but 20 others, in which more than five atoms move over 0.5 Å, by 0.18 (15%). At the same structures, 16 r²SCAN levels differed in VASP by 0.04 eV, and 40 formation energies by 0.07 (root mean squares; 3 and 5% of the gap). From each method's conduction edge, 29 levels lay on average 0.57 eV higher in r²SCAN than in the RPA with G₀W₀'s edge, and 0.40 higher in HSE06 (19 and 14% of G₀W₀'s gap). DD-PBE0's and HISS's differed from the RPA's by 2 and 5% of it (root mean squares), though their gaps are 17% wider. Those tests were made before starts that rearrange the film were added at −1. With about twice the starts, that form's energy then stayed within 0.05 eV at 11 of 16 sites, fell at two, by up to 0.7 eV (about half of r²SCAN's gap), and rose at three, by up to 0.5. In cells eight times as large, 20 forms with two electrons trapped beside one H were relaxed again too. Five of the nine whose filled level lay over r²SCAN's conduction edge or within 0.3 eV of it gave them to the band, but none of 11 deeper ones. With their electrons kept, their levels moved by 0.05 eV (root mean square; 3% of r²SCAN's gap). ", "lab_check": "We found no measured thermodynamic level or formation energy of this defect in an amorphous film, so those and their trends with composition are unchecked. In crystalline ZnO, r²SCAN makes H on an O site a shallow donor, as is observed. Five of hydrogen's harmonic wavenumbers in crystalline ZnO and In₂O₃ were 5.3% from measured ones in r²SCAN (root mean square, with the stretches' anharmonicity taken out), which just misses our bar of 5%. This defect's two were 8% low and 5% high. HSE06's gap of amorphous InGaZnO₄ is 21% under measured ones, and DD-PBE0's and HISS's are 8 to 9% over.", "cell": {"atoms": "In24 Ga24 Zn24 O96", "side_Å": 13.84, "film's_density_g/cm³": 4.75}, "site": "cell 6, site 164 (In3), an O that was chosen at random, apart from its cell's others", "that_O_in_the_perfect_film": {"its_metals_(and_how_many_O_each_has)": "In at 2.08 Å (5 O), In at 2.09 Å (6 O), In at 2.12 Å (5 O)", "Bader_charge_e": -1.26, "electron's_potential_energy_over_the_mean_at_O_eV": 0.51, "atoms_within_3.5_Å_xyz": "O 0.00 0.00 0.00; In 1.05 1.64 -0.73; In 0.38 -0.72 1.93; In -1.90 0.78 0.53; O -0.98 2.55 -0.43; O -1.19 0.70 2.50; O 2.68 0.35 1.18; O -0.28 -2.85 -0.92; O -1.24 -2.14 1.98; Ga 1.51 -2.81 -0.25; O 0.32 1.64 -2.79; O 1.76 -2.31 1.47; O -3.34 -0.18 -0.59; O -0.90 -1.03 -3.13; O 2.75 0.93 -1.83"}, "cell's_gap_eV": {"r²SCAN": 1.45, "HSE06": 2.57, "DD-PBE0": 4.1, "HISS": 3.4, "HSE06, relaxed": 2.64}, "calculated_static_permittivity_in_the_correction": 8.0, "charges": [{"charge": "+1", "starting_structures": "28", "hydrogen_is": "H on metal", "hydrogen": [{"nearest_O_Å": 2.636, "its_metals": "In at 2.03 Å (5 O), In at 2.07 Å (5 O), In at 2.35 Å (4 O)", "Bader_charge_e": -0.49}], "from_the_chosen_site_Å": 0.19, "film's_change": {"furthest_move": "O by 0.32 Å"}, "atoms_within_3.5_Å_xyz": "H 0.00 0.00 0.00; In 0.95 1.61 -0.79; In 0.34 -0.80 1.88; In -2.14 0.75 0.61; O -1.11 2.36 -0.42; O -1.09 0.71 2.37; O 2.47 0.18 1.20; O -0.40 -2.89 -0.90; O 0.17 1.48 -2.80; O -1.35 -2.14 1.95; O 1.62 -2.43 1.43; O 2.61 0.75 -1.81; Ga 1.41 -3.00 -0.28; O 1.72 2.85 0.75; O -1.03 -1.16 -3.08; O -3.43 -0.29 -0.58", "H's_wavenumbers_cm⁻¹": [1044, 811, 740], "formation_energy_eV": {"r²SCAN": 3.32, "HSE06": 3.38, "DD-PBE0": 4.07, "HISS": 3.98, "HSE06, relaxed": 3.41}, "of_which_the_images'_correction_in_r²SCAN_eV": 0.16, "a_lower_form_one_hop_away": {"hop": "from H on metal to a hydroxyl", "barrier_in_r²SCAN_eV": 1.54, "formation_energy_eV": {"r²SCAN": 3.24, "HSE06": 3.22, "DD-PBE0": 3.97, "HISS": 3.99, "HSE06, relaxed": 3.22}}, "to_add_for_a_free_energy_eV": {"for its O, against 0.2 bar of O₂": {"100 °C": -0.39}, "for its H, against 0.05 bar of H₂": {"100 °C": 0.28, "250 °C": 0.4}, "note": "Those two gases can't be in equilibrium together. In H₂, water sets a far lower potential for O, which wasn't calculated."}}, {"charge": "0", "starting_structures": "7, of which 6 gave electrons to the conduction band", "hydrogen_is": "H on metal", "hydrogen": [{"nearest_O_Å": 2.726, "its_metals": "In at 1.88 Å (4 O), In at 1.97 Å (4 O)", "Bader_charge_e": -0.44}], "trapped_electrons": {"of_the_highest_filled_level": "In with 4 O has 33% (and gains 0.59 e)"}, "from_the_chosen_site_Å": 0.65, "film's_change": {"furthest_move": "In by 2.64 Å", "move_over_0.5_Å": "2 In, 12 O, 1 Ga and 3 Zn", "bonds_broken": "5 In–O, 1 Ga–O and 4 Zn–O", "bonds_made": "6 In–O, 3 Ga–O and 4 Zn–O"}, "trapped_electrons'_Kohn–Sham_level_eV": {"r²SCAN": -0.59, "HSE06": -1.15, "DD-PBE0": -2.46, "HISS": -1.66, "HSE06, relaxed": -1.13}, "formation_energy_eV": {"r²SCAN": 5.1, "HSE06": 4.84, "DD-PBE0": 5.02, "HISS": 5.33, "HSE06, relaxed": 4.84}}, {"charge": "−1", "starting_structures": "66, of which 45 gave electrons to the conduction band, 2 trapped their charge elsewhere in the film and 1 went to another place or bonding", "hydrogen_is": "H on metal", "hydrogen": [{"nearest_O_Å": 2.63, "its_metals": "In at 1.83 Å (5 O), In at 2.11 Å (5 O)", "Bader_charge_e": -0.47}], "trapped_electrons": {"of_the_highest_filled_level": "In with 4 O has 16% (and gains 0.51 e), In with 4 O has 16% (and gains 0.42 e)", "closest_of_those_metals": "In–In at 2.90 Å, against 3.53 in the perfect film"}, "from_the_chosen_site_Å": 0.57, "film's_change": {"furthest_move": "O by 1.20 Å", "move_over_0.5_Å": "2 O and 1 In", "bonds_broken": "1 In–O", "bonds_made": "1 In–O"}, "atoms_within_3.5_Å_xyz": "H 0.00 0.00 0.00; In 0.60 1.61 -0.64; In 0.11 -0.53 2.04; O 2.20 0.17 1.43; In -2.47 0.56 0.84; O -1.49 2.27 -0.25; O -1.81 -1.28 1.59; O -1.12 1.19 2.40; O 2.31 0.76 -1.67; O -0.19 1.44 -2.66; Ga 0.93 -3.01 0.00; O 1.18 -2.41 1.69; O -0.87 -3.02 -0.59; O 2.19 -2.19 -1.13; O 1.44 2.86 0.87; Zn 0.19 -0.40 -3.35; In 3.34 -0.49 -0.34; O -1.42 -1.23 -2.86", "H's_wavenumbers_cm⁻¹": [1471, 803, 711], "trapped_electrons'_Kohn–Sham_level_eV": {"r²SCAN": 0.11, "HSE06": -0.32, "DD-PBE0": -1.47, "HISS": -0.62, "HSE06, relaxed": -0.64}, "formation_energy_eV": {"r²SCAN": 4.56, "HSE06": 4.29, "DD-PBE0": 3.93, "HISS": 4.63, "HSE06, relaxed": 4.22}, "of_which_the_images'_correction_in_r²SCAN_eV": 0.13, "to_add_for_a_free_energy_eV": {"for its O, against 0.2 bar of O₂": {"100 °C": -0.39}, "for its H, against 0.05 bar of H₂": {"100 °C": 0.3}, "note": "Those two gases can't be in equilibrium together. In H₂, water sets a far lower potential for O, which wasn't calculated."}}], "level_(+1/−1)_from_the_conduction_edge_eV": {"r²SCAN": 0.62, "HSE06": 0.45, "DD-PBE0": -0.07, "HISS": 0.33, "HSE06, relaxed": 0.4}, "that_level_with_the_lower_forms_one_hop_away_eV": {"r²SCAN": 0.66, "HSE06": 0.53, "DD-PBE0": -0.02, "HISS": 0.32, "HSE06, relaxed": 0.5}, "stable_charge_at_the_conduction_edge,_before_any_hop": {"r²SCAN": "+1", "HSE06": "+1", "DD-PBE0": "−1", "HISS": "+1", "HSE06, relaxed": "+1"}, "those_methods_agree_on_it": false, "formation_energy_of_this_site's_vacancy_with_no_H,_before_any_settling_elsewhere,_by_charge_eV": {"+2": {"r²SCAN": 3.81, "HSE06": 4.04, "DD-PBE0": 5.44, "HISS": 5.05, "HSE06, relaxed": 4.1}, "0": {"r²SCAN": 3.56, "HSE06": 3.37, "DD-PBE0": 3.54, "HISS": 3.83, "HSE06, relaxed": 3.37}}, "energy_of_filling_it_from_H₂,_for_each_H,_with_electrons_at_the_conduction_edge_eV": {"from charge 0 to +1": {"r²SCAN": -0.24, "HSE06": 0.01, "DD-PBE0": 0.53, "HISS": 0.15, "HSE06, relaxed": 0.05}, "from charge +2 to +1": {"r²SCAN": -0.49, "HSE06": -0.66, "DD-PBE0": -1.37, "HISS": -1.07, "HSE06, relaxed": -0.69}}, "notes": ["At charge 0, in r²SCAN, the highest filled level lies over the conduction edge or within 0.6 eV of it, so in a larger cell the band may take its electrons.", "At charge 0, the form given is a separate and much higher structure, and not the lowest charge's form with one electron fewer, so no level is taken from it.", "At charge −1, in r²SCAN, the highest filled level lies over the conduction edge or within 0.3 eV of it, so in a larger cell the band may take its electrons.", "At charge −1, a start whose charge was trapped further off, and so doesn't count as this defect's, lay 0.2 eV lower in the search."], "note_on_the_runs": "A run of rough relaxations has up to four, with the time of all and the steps of the longest.", "run_times": ["rough r²SCAN relaxations of a search, in our DFT code, 13 runs (168 atoms): 62 to 321 s each on 8 vCPUs (AMD EPYC).", "relaxations with a learned potential, and not DFT, 2 runs (168 atoms): 8 s each on one shared H100.", "rough r²SCAN relaxations of a search, in our DFT code, 23 runs (168 atoms): 98 to 6,014 s each on 4 vCPUs (AMD EPYC, Intel Xeon).", "r²SCAN relaxation and single point, in our DFT code, 4 runs (168 atoms): 246 to 881 s each on 8 vCPUs (AMD EPYC, Intel Xeon).", "single points in HSE06, DD-PBE0, HISS, with the search for lower states, in our DFT code, 2 runs (168 atoms): 41 to 61 s each on one H200.", "HSE06 relaxation and single point, in our DFT code (168 atoms): 28 s on one H200.", "r²SCAN force constants by finite differences, in our DFT code, 3 runs (168 atoms): 323 to 672 s each on 8 vCPUs (AMD EPYC, Intel Xeon).", "single points in HSE06, DD-PBE0, HISS, with the search for lower states, in our DFT code, 2 runs (168 atoms): 44 to 172 s each on one H100.", "HSE06 relaxation and single point, in our DFT code, 3 runs (168 atoms): 25 to 64 s each on one H100.", "the molecule O₂ in each method, in our DFT code (2 atoms): 75 s on one H200.", "the molecule H₂ in each method, in our DFT code (2 atoms): 55 s on one H200.", "single points in r²SCAN, HSE06, DD-PBE0, HISS, with the search for lower states, in our DFT code (168 atoms): 139 s on one H200.", "single points in HSE06, with the search for lower states, in our DFT code (168 atoms): 41 s on one H200."]}